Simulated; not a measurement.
{"formula": "VAu2Zn", "space_group": "P4/mmm", "property": "magnetic ground state among collinear orders", "method": {"name": "r²SCAN", "program": "dft", "known_error": "On metals of V to Ni other than oxides and halides in our tests, it told rightly whether a magnet has a net moment or is an antiferromagnet in 82 of 96, made strong magnets' net moments 14% too large on average, and gave moments to 13 of 22 that have no magnetic order. Its competing phases and elements may have used any of our builds. Put on one zero, their energies agreed within 0.13 meV per atom in nine of ten, but about one magnetic run in fifty ended in another state."}, "notes": ["The moments are spins alone, and a site's is that within a sphere whose radius is about 0.4 of its atom's shortest bond.", "The values with spin–orbit coupling rest on a further run, with no atom moved and the spins started along c. All the others leave it out.", "Plain r²SCAN's moments in the antiferromagnetic metals that we tested were about right where the measured ones are large, but 1 to 2 μB too high where those are about 2 μB or less. Plain r²SCAN also gives moments, small or large, to many metals that have no magnetic order."], "caution": "Some of these results are doubtful; see the notes after them.", "values": {"magnetic_order": "antiferromagnetic", "kind_of_order_is_decided_in_this_method": true, "net_moment_μB_per_formula_unit": 0.0, "site_moments_μB": {"V": [2.18, -2.18]}, "with_spin_orbit": {"sizes_of_spin_moments_μB": {"V": 2.16}}, "without_it_on_the_same_k_points": {"sizes_of_spin_moments_μB": {"V": 2.17}}, "list_of_orders": [{"order": "the ground state's order (spins opposed in all of the V–V pairs at 3.01 Å, none at 4.26 Å and none at 7.03 Å)", "energy_meV_per_magnetic_atom": -169}, {"order": "spins opposed in all of the V–V pairs at 3.01 Å, none at 4.26 Å and all at 7.03 Å", "energy_meV_per_magnetic_atom": -156}, {"order": "spins opposed in half of the V–V pairs at 3.01 Å, all at 4.26 Å and none at 7.03 Å", "energy_meV_per_magnetic_atom": -115}, {"order": "spins opposed in half of the V–V pairs at 3.01 Å, all at 4.26 Å and all at 7.03 Å", "energy_meV_per_magnetic_atom": -114}, {"order": "parallel spins", "energy_meV_per_magnetic_atom": 0}]}, "structure": {"cell": {"a": 2.97, "c": 7.209}, "sites": [["V", "1a", 0, 0, 0], ["Au", "2h", 0.5, 0.5, 0.2583], ["Zn", "1b", 0, 0, 0.5]], "relaxed_in": "r²SCAN", "starting_structure": "a calculated one from the Alexandria database"}, "ground_state": {"method": "r²SCAN", "program": "dft", "energy_above_hull_meV_per_atom": 0}, "notes_on_the_results": {"notes": ["By their coarse meshes of k-points, the list's energies can be several meV off.", "Spins are opposed in all of the V–V pairs at 2.97 Å and in none at 4.20 Å. The spins form alternating (110) layers, 2.1 Å apart.", "This is the lowest state found from eight collinear starts. The list's distances and energies, per V, are from rougher runs with fewer k-points, on the structure relaxed from parallel spins. With the two compared states relaxed and with the full k-points, this state lies 186 meV per V below parallel spins. The list leaves out further states, from −57 up."]}}